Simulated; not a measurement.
{"formula": "K2DyTmS4", "space_group": "P2/m", "property": "band gap", "method": {"name": "HSE06, without phonons or spin–orbit coupling", "program": "our DFT code", "known_error": "In our tests on six semiconductors with 4f electrons in the core, HSE06's gap was narrower than the measured one, mostly an edge of absorption, by 0.35 eV on average and by up to 0.6."}, "notes": ["Real 4f levels can lie within the gap, and absorb light below it.", "Coordinates of k are in the reciprocal axes of the conventional cell.", "The remaining notes are on the crystal's structure and ground state.", "Dy and Tm are calculated as trivalent, with their 4f electrons held in the core, so those moments and levels are left out. Their PAW files are pslibrary's, regenerated with an added f projector that was set by agreement with VASP.", "Tm's empty 4f level may really lie below the conduction band, and narrow the gap."], "values": {"band_gap_eV": 3.23, "gap_type": "direct", "valence_top_at": "Γ", "conduction_bottom_at": "Γ", "least_direct_gap_eV": 3.23}, "structure": {"cell": {"a": 6.906, "b": 3.987, "c": 7.618, "beta": 107.59}, "sites": [["K", "1a", 0, 0, 0], ["K", "1e", 0.5, 0.5, 0], ["Dy", "1f", 0, 0.5, 0.5], ["Tm", "1g", 0.5, 0, 0.5], ["S", "2m", 0.2376, 0, 0.7035], ["S", "2n", 0.269, 0.5, 0.2979]], "relaxed_in": "r²SCAN+rVV10", "starting_structure": "a calculated one from the Alexandria database"}, "ground_state": {"method": "r²SCAN+rVV10", "program": "our DFT code", "energy_above_hull_meV_per_atom": 1, "band_gap_eV": 2.64, "magnetic_order_without_4f_moments": "none"}, "notes_on_the_results": {"notes": ["The conduction bands are as low at the zone-boundary point k = (0.5, 0.5, −0.5), to within 0.01 eV."]}, "run_times": {"this_property": ["Our DFT code, HSE06 single point with band energies (8 atoms, 50 k-points, bands at 4 k-points): 67 s on 16 vCPUs (Intel Xeon)."]}}